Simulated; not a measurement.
{"material": "amorphous Zn₇₁Ga₁₅W₁₄ oxide", "nominal_atomic_percent": {"Ga": 6.37, "O": 57.54, "W": 5.94, "Zn": 30.15}, "how_its_cells_were_made": "The learned potential PET-MAD-S 1.6 cooled 6 melts of about 99 atoms (starting temperature 2200 to 2700 K) at 48 to 60 K/ps, with its pressure corrected to DFT's, to 45% of their starting temperature, and then to 300 K in a few ps. VASP, in r²SCAN+rVV10 without spin, then relaxed each glass's atoms and volume at 0 K. Springs kept the hot anions from pairing. So fast a quench leaves more disorder than a real glass has, and the composition may really crystallise or unmix.", "cell": "Number 5 of 6. One cell's values scatter about the glass's.", "atoms_in_the_cell": {"Ga": 8, "O": 57, "W": 5, "Zn": 30}, "structure": {"method": "A learned potential's quench, last relaxed in r²SCAN+rVV10 by our DFT code.", "cubic_cell_side_angstrom": 10.735, "positions_angstrom": {"Ga": [[1.86, 6.52, 0.12], [7.25, 9.79, 6.15], [5.36, 4.14, 7.99], [10.21, 5.78, 4.48], [0.61, 9.13, 9.2], [5.42, 9.34, 9.03], [2.54, 6.74, 4.07], [2.83, 1.82, 1.35]], "O": [[5.01, 7.57, 8.74], [3.36, 5.19, 3.57], [9.0, 6.42, 3.2], [8.87, 0.58, 7.87], [6.84, 5.3, 7.78], [10.12, 1.34, 0.77], [1.02, 1.58, 6.29], [1.21, 0.15, 9.06], [8.88, 9.18, 5.49], [5.37, 7.81, 0.97], [0.51, 2.81, 8.74], [6.16, 2.61, 7.44], [4.75, 2.87, 4.43], [9.77, 9.18, 10.12], [7.33, 3.83, 4.9], [6.63, 8.49, 3.26], [1.15, 4.95, 10.01], [8.78, 3.42, 9.27], [0.33, 4.19, 4.23], [9.02, 6.34, 5.79], [6.89, 1.82, 10.65], [2.36, 1.81, 4.01], [8.01, 8.11, 8.25], [3.52, 5.81, 0.42], [5.28, 10.4, 1.84], [6.72, 0.54, 5.2], [9.68, 5.93, 8.95], [5.42, 4.37, 9.85], [1.2, 10.04, 5.13], [2.46, 0.04, 1.62], [8.34, 8.16, 1.25], [3.49, 1.06, 6.86], [5.13, 5.37, 5.71], [3.56, 4.38, 7.95], [10.41, 9.51, 2.65], [6.19, 10.28, 7.62], [9.68, 1.53, 4.16], [9.3, 3.9, 1.61], [0.8, 6.38, 1.61], [4.07, 10.39, 9.6], [6.37, 8.11, 5.8], [6.01, 5.27, 2.78], [3.8, 10.24, 4.77], [3.08, 7.33, 5.84], [7.42, 6.05, 0.14], [1.07, 5.34, 7.24], [0.78, 7.12, 4.42], [9.66, 3.77, 6.88], [7.05, 2.39, 2.67], [0.42, 8.37, 7.58], [4.61, 2.16, 1.6], [1.45, 3.01, 1.84], [1.88, 8.23, 10.22], [3.68, 7.92, 3.21], [6.76, 9.55, 10.3], [7.67, 10.7, 1.75], [2.74, 2.26, 10.25]], "W": [[6.24, 1.33, 1.5], [10.67, 4.54, 8.35], [2.41, 0.68, 5.37], [5.65, 4.35, 4.36], [6.74, 8.93, 1.52]], "Zn": [[2.93, 9.68, 0.15], [8.73, 2.59, 0.25], [8.21, 9.95, 9.04], [10.33, 2.33, 2.52], [3.07, 5.83, 6.97], [1.36, 8.29, 5.99], [3.35, 4.13, 9.97], [10.34, 7.69, 2.35], [7.93, 7.61, 4.46], [4.68, 8.39, 4.98], [3.06, 1.02, 8.75], [2.13, 3.76, 3.54], [6.43, 7.16, 7.49], [9.44, 7.78, 7.03], [0.28, 4.58, 1.08], [7.82, 2.12, 8.17], [10.51, 2.8, 5.44], [8.6, 7.37, 10.01], [7.42, 4.65, 9.64], [8.07, 4.78, 6.46], [7.78, 1.84, 4.4], [3.65, 9.86, 2.83], [4.46, 6.36, 2.09], [9.62, 10.21, 1.09], [7.95, 5.39, 1.89], [10.68, 1.07, 7.81], [5.35, 6.37, 10.24], [10.03, 10.27, 4.33], [5.41, 1.1, 6.51], [0.8, 1.74, 10.31]]}}, "density": {"method": "The volume that VASP's r²SCAN+rVV10 gave after the learned potential's quench.", "known_error": "It was 4% from the measured density (root mean square) in 45 oxide glasses and dense films.", "g_per_cm3": 5.84}, "thermal_conductivity": {"method": "Calculated by the harmonic theory of Allen and Feldman, in r²SCAN+rVV10 without spin, by our plane-wave PAW DFT code. That relaxed the cell's atoms again at its volume, to 0.003 eV/Å, and found its force constants by perturbation theory, at 500 eV and Γ. They were interpolated to 4×4×4 wavevectors, with the long-ranged forces of the Born charges. A mode's diffusivity sums its couplings to the others by the heat flux, and we gave that sum's delta function a Gaussian's standard deviation of 0.97 meV, which is four spacings of the lower half of the modes. The modes have Bose–Einstein statistics, and the structure is frozen at every temperature. Anharmonicity, the long free paths of sound waves, any electrons' heat and a film's interfaces are left out.", "known_error": "It usually reads low, and it failed its check on films. For about 55 bulk oxide glasses at room temperature, it gave a median 0.8 of the measured value, and 0.65 to 1.1 for eight in ten. About a quarter of those were measured as diffusivities, which we multiplied by our own heat capacities. For 19 oxide and nitride films the median was 0.8 too, but that range was 0.5 to 1.6, and it predicted the changes between one laboratory's films no better than assuming none. In–Zn and In–Ga–Zn oxides read 0.45 to 0.75, and no oxide of Hf or Zr could be checked. Other temperatures are nearly unchecked, and the cold values can be much lower still, as Si₃N₄'s was at 100 K.", "cautions": ["Some of these results are doubtful; see the notes after them."], "at_300_k_w_per_m_k": 0.684, "along_x_y_and_z_at_300_k_w_per_m_k": [0.692, 0.695, 0.666], "by_temperature_w_per_m_k": {"100 K": 0.428, "150 K": 0.534, "200 K": 0.604, "250 K": 0.651, "300 K": 0.684, "400 K": 0.725, "500 K": 0.748, "600 K": 0.762}, "notes_on_the_results": {"cautions": ["In this cell, some interpolated modes away from Γ are imaginary, and are left out."]}}, "dielectric_response": {"method": "Perturbation theory in r²SCAN+rVV10 by our DFT code, on a shifted 2×2×2 mesh, with the ions' part from the harmonic modes at Γ. One soft mode can dominate that part in a cell.", "known_error": "These weren't themselves checked against measurements. In 356 oxide cells both constants were a median 2% above those of a method in VASP, whose static constant erred by about 25% against measured oxides. That one was 1.6 to 1.8 times too high for five of nine films with much La or Zr, and only 0.4 to 0.6 of the four highest measured constants, those of Nb₂O₅, SrTa₂O₆, LaLuO₃ and a bismuth borate.", "electronic_dielectric_constant": 3.98, "static_dielectric_constant": 14.6, "mean_born_charges_e": {"Ga": 2.85, "O": -2.02, "W": 5.46, "Zn": 2.17}}, "run_times": ["r²SCAN+rVV10 relaxation, perturbation theory with a field and Allen–Feldman sums in our DFT code (100 atoms): 569 s on 16 vCPUs (AMD EPYC)."]}